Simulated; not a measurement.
{"formula": "Ca2MnWO6", "space_group": "R3", "property": "effective masses", "method": {"name": "r²SCAN+U without spin–orbit coupling or phonons, as the bare bands' conductivity masses, averaged over each edge's carriers at 300 K", "program": "The DFT code and BoltzTraP2 26.3.1"}, "notes": ["A carrier's mass is the harmonic mean over directions.", "The distance to the next band is the least at one k-point, among the states within 0.1 eV of the edge.", "The masses are averaged over magnetic domains.", "Spin–orbit coupling on its heavy atoms can change the masses markedly.", "The moments are held in their order, which a real crystal may have lost at 300 K. Another order, even of nearly the same energy, can halve or double a heavy mass.", "These masses can depend strongly on the U, and with the same U two codes differed by a quarter in one of our tests. Real carriers in such a crystal may hop as small polarons, which are left out.", "The remaining notes are on the crystal's structure and ground state.", "In our tests on oxides of divalent Mn or Ni, the gap in r²SCAN with a U was mostly too narrow, by up to 1.8 eV.", "With spin–orbit coupling a gap in r²SCAN+U is usually too narrow, so it needn't be nearer the real one than the gap without.", "r²SCAN+U can choose the wrong magnetic order, or give one to a crystal that really has none."], "caution": "Some of these results are doubtful; see the notes after them.", "structure": {"cell": {"a": 5.558, "c": 13.85}, "sites": [["Ca", "3a", 0, 0, 0], ["Ca", "3a", 0, 0, 0.4999], ["Mn", "3a", 0, 0, 0.2327], ["W", "3a", 0, 0, 0.7256], ["O", "9b", 0.0129, 0.418, 0.4625], ["O", "9b", 0.0888, 0.7211, 0.3035]], "relaxed_in": "r²SCAN+U (U = 1.7 eV on Mn and 3 eV on W)", "starting_structure": "a calculated one from the Materials Project"}, "values": {"electron_mass_mₑ": 6.1, "electron_masses_by_direction_mₑ": {"in the ab plane": 5.8, "along c": 7.1}, "electron_density_of_states_mass_mₑ": 7.3, "effective_density_of_conduction_states_at_300_K_per_cm3": 4.9e+20, "distance_to_the_next_conduction_band_of_its_spin_eV": 0.04, "hole_mass_mₑ": 8.9, "hole_masses_by_direction_mₑ": {"in the ab plane": 14, "along c": 5.2}, "hole_density_of_states_mass_mₑ": 13, "effective_density_of_valence_states_at_300_K_per_cm3": 1.1e+21, "distance_to_the_next_valence_band_of_its_spin_eV": 0.04}, "ground_state": {"method": "r²SCAN+U", "program": "dft", "energy_above_hull_meV_per_atom": 25, "magnetic_order": "antiferromagnetic"}, "notes_on_the_results": {"notes": ["The magnetic cell is twice as large as the crystal's primitive cell. That folds the bands, so the next band can be the same one, brought from another wavevector.", "The remaining notes are on the crystal's structure and ground state.", "The crystal lies 25 meV per atom above another structure of this formula, one from the Materials Project in space group P2_1/c."], "on_the_method": {"known_error": "We have no test on magnets or on bands as narrow as its electrons' and holes', whose masses depend strongly on the functional and the U, and whose real carriers often hop as small polarons."}}, "run_times": {"this_property": ["r²SCAN+U single point with band energies, 5 runs (20 atoms, 200 k-points, spin-polarised): from 51 s (bands at 1 k-point) to 3.3 min (bands at 320 k-points) on 16 vCPUs, summing to 11 min.", "BoltzTraP2, band interpolation and Boltzmann transport (20 atoms, 16 bands, 386 irreducible k-points): 10 s on 4 vCPUs (AMD EPYC).", "Together these used 2.9 vCPU-hours."]}}